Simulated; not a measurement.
{"formula": "LaCeN2", "space_group": "R-3m", "property": "phonon spectrum", "method": {"name": "harmonic phonons by finite displacements in r²SCAN", "program": "The DFT code for the forces and phonopy 4.13 for the interpolation, with our own scripts for the force constants and sums", "known_error": "In our tests on crystals that r²SCAN makes magnetic metals, the highest optical frequency at Γ, without any longitudinal shift, was typically 4% from the measured one and at worst 19% (12 crystals), but it gave a stable ferromagnet (hcp Co) a large imaginary mode in two programs."}, "notes": ["The force constants are from frozen waves at 4 distinct wavevectors, on a superlattice that is at least 7 Å across.", "The electrons are smeared by 0.15 eV, which weakens any anomaly that comes from the Fermi surface.", "On a superlattice under 10 Å across the displacements may be off by 5% or more, since it has few of the long waves on which they rest.", "The sums over the modes are given whether or not the crystal survives to each temperature, and leave out anharmonicity, thermal expansion, the electrons' part and the spins' part.", "The k-points can move a metal's low modes far: in our tests a denser mesh raised one by half in one metal, and made a large imaginary one real in another.", "The spectrum is that of this magnetic state, and weak moments that the real metal lacks could hide an instability.", "An instability that the Fermi surface causes between the calculated wavevectors could be missed, as could a weak one to a uniform strain.", "The Debye temperature is that of a Debye spectrum with the same mean frequency, and can lie far from the usual one, which rests on the sound waves.", "The dispersion's lines are in the reciprocal axes of the conventional cell, and run from Γ up to the wave that doubles the primitive cell. A point with * is interpolated, which is least sure for the lowest branches, and can make a real mode imaginary. On a superlattice under 10 Å across, a low mode with * can be off by half or more, as one was in our test of HfVGe.", "Wavevectors q are in the reciprocal axes of the conventional cell.", "The remaining notes are on the crystal's structure and ground state.", "r²SCAN leaves the 4f electron of trivalent Ce at the Fermi level, which can make an insulator a metal. A partly filled 4f shell has several states in r²SCAN, and a calculation can end in one that is up to 0.1 eV per atom above the lowest.", "r²SCAN can give a metal moments that are too large, or that the real one lacks, and can choose the wrong order."], "caution": "The crystal's structure or ground state is in some doubt; see the notes after the results.", "values": {"has_imaginary_modes": false, "highest_frequency_cm-1": 391, "optical_frequencies_at_gamma_cm-1": [93, 93, 198, 223, 223, 238, 278, 278, 391], "frequencies_at_zone_boundary_cm-1": {"q = (0, 0, 3/2)": [70, 70, 72, 72, 134, 138, 244, 244, 247, 247, 271, 327], "q = (0, 1/2, 1)": [91, 92, 126, 127, 155, 212, 218, 219, 278, 288, 299, 384], "q = (1/2, 0, 1/2)": [107, 113, 121, 127, 169, 184, 243, 250, 255, 292, 295, 342]}, "dispersion_cm-1": {"(ζ, 0, 0)": {"ζ = 0": [0, 0, 0, 93, 93, 198, 223, 223, 238, 278, 278, 391], "ζ = 3/8*": [90, 96, 112, 154, 157, 179, 235, 261, 263, 278, 301, 341], "ζ = 3/4*": [80, 95, 104, 120, 134, 171, 245, 245, 253, 278, 291, 332], "ζ = 9/8*": [43, 80, 89, 99, 114, 168, 232, 245, 260, 261, 273, 340], "ζ = 3/2": [91, 92, 126, 127, 155, 212, 218, 219, 278, 288, 299, 384]}, "(ζ, ζ, 0)": {"ζ = 0": [0, 0, 0, 93, 93, 198, 223, 223, 238, 278, 278, 391], "ζ = 1/6*": [58, 105, 113, 137, 147, 174, 247, 248, 268, 284, 304, 323], "ζ = 1/4*": [82, 127, 141, 150, 152, 174, 250, 254, 276, 287, 300, 327], "ζ = 1/3*": [104, 113, 138, 155, 169, 175, 246, 255, 278, 302, 306, 319], "ζ = 1/2": [91, 92, 126, 127, 155, 212, 218, 219, 278, 288, 299, 384]}, "(0, 0, ζ)": {"ζ = 0": [0, 0, 0, 93, 93, 198, 223, 223, 238, 278, 278, 391], "ζ = 3/8*": [21, 21, 36, 92, 92, 195, 224, 224, 239, 275, 275, 385], "ζ = 3/4*": [41, 41, 71, 88, 88, 185, 228, 228, 245, 268, 268, 366], "ζ = 9/8*": [58, 58, 81, 81, 105, 164, 235, 235, 257, 257, 260, 342], "ζ = 3/2": [70, 70, 72, 72, 134, 138, 244, 244, 247, 247, 271, 327]}}, "density_of_states": {"bin_width_cm-1": 20, "percent_of_modes": [0, 0, 1, 3, 8, 11, 9, 7, 6, 4, 1, 5, 15, 10, 7, 5, 4, 2, 1, 0]}, "mean_frequency_cm-1": 202, "mean_frequency_by_element_cm-1": {"La": 124, "Ce": 134, "N": 275}, "debye_temperature_of_the_mean_frequency_K": 388, "widest_gap_cm-1": 6, "branch_groups": [{"branches": 6, "range_cm-1": [0, 212], "kinetic_energy_percent": {"La": 49, "Ce": 48}}, {"branches": 6, "range_cm-1": [218, 391], "kinetic_energy_percent": {"N": 98}}], "zero_point_energy_meV_per_atom": 37.6, "vibrational_free_energy_meV_per_atom": {"50 K": 37, "100 K": 35, "200 K": 19, "298 K": -6, "600 K": -127, "1000 K": -345}, "vibrational_entropy_J_per_K_mol_atoms": {"50 K": 2.3, "100 K": 8.6, "200 K": 20.6, "298 K": 29.3, "600 K": 45.9, "1000 K": 58.5}, "isochoric_heat_capacity_J_per_K_mol_atoms": {"50 K": 5.3, "100 K": 13.3, "200 K": 20.6, "298 K": 22.8, "600 K": 24.4, "1000 K": 24.7}, "isochoric_specific_heat_at_298_K_J_per_g_K": 0.297, "mean_on_site_force_constant_N_per_m": {"La": 139, "Ce": 166, "N": 64}, "rms_displacement_along_one_axis_at_298_K_Å": {"La": 0.071, "Ce": 0.067, "N": 0.095}, "rms_displacement_along_one_axis_at_0_K_Å": {"La": 0.033, "Ce": 0.032, "N": 0.067}, "rms_displacement_by_axis_at_298_K_Å": {"La": {"c": 0.071, "perpendicular to c": 0.07}, "Ce": {"c": 0.068, "perpendicular to c": 0.067}, "N": {"c": 0.094, "perpendicular to c": 0.096}}}, "structure": {"cell": {"a": 3.654, "c": 17.994}, "sites": [["La", "3a", 0, 0, 0], ["Ce", "3b", 0, 0, 0.5], ["N", "6c", 0, 0, 0.2439]], "relaxed_in": "r²SCAN", "starting_structure": "a calculated one from the Materials Project"}, "ground_state": {"method": "r²SCAN", "program": "dft", "energy_above_hull_meV_per_atom": 0, "magnetic_order": "antiferromagnetic", "kind_of_order_is_decided_in_this_method": false}, "notes_on_the_results": {"notes": ["The zone's boundary is listed only where a wave doubles the cell. The softest mode there has 98% of its kinetic energy on La, and moves the atoms mostly perpendicular to c. La moves furthest.", "The forces are those of its calculated antiferromagnetic order at 0 K.", "The remaining notes are on the crystal's structure and ground state.", "The magnetic order is undecided, since the lowest states are too close to rank with confidence."]}, "run_times": {"this_property": ["r²SCAN single point, 19 runs (spin-polarised): from 48 s (8 atoms, 1,024 k-points) to 22 min (16 atoms, 512 k-points) on 16 vCPUs (Intel Xeon), summing to 2.4 h.", "phonopy, phonon spectrum and thermal properties from given force constants (4 atoms): 2 s on 4 vCPUs (Intel Xeon).", "phonopy, phonon density of states from given force constants (4 atoms): 2 s on 4 vCPUs (Intel Xeon).", "phonopy, phonon dispersion from given force constants (4 atoms): 2 s on 4 vCPUs (Intel Xeon).", "Together these used 39 vCPU-hours."]}}